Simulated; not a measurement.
{"formula": "BaAu2Te2S6", "space_group": "P-1", "property": "orbital make-up of the electronic states", "method": {"name": "r²SCAN+rVV10, with Löwdin's projections of the states", "program": "our DFT code", "known_error": "In our tests on 61 crystals, our DFT code and VASP agreed within 0.05 eV on a centre and 1 point on a share nine times in ten, but another choice of orbitals often changes a share by 10 to 60% of itself, and typically moves a centre by 0.1 eV, or by 0.3 for an early metal's d and 0.7 for a metal's p."}, "notes": ["Our DFT code projects the states on free atoms' orbitals, made orthogonal by Löwdin's method, and our own script averages over energy, so counts and shares are approximate.", "A shell's centre is the mean energy of the middle 80% of its filled states, over all its element's atoms, and its marks are the means around their 10% and 90% points. Its count includes its share of the bonds, so a formally empty shell has one too.", "Energies are from the valence-band top, and states are counted down to −12 eV, or −17 for Ba 5p, Te 5s, Te 5p and S 3p. A shell may have gaps between its marks, so its centre is a mean and needn't be a level. Weight in a distant band can pull a mark far out, and the centre too.", "The shares of the highest filled and the lowest empty state are means over any states that are degenerate with them. Those within 0.3 eV can differ, since a flatter band nearby can outweigh that state.", "The rest of the states lies in shells that aren't named, such as most elements' outer s, or in no orbital, as between the atoms. Most metals' empty p shells aren't projected on, so their neighbours' counts and shares take in part of that weight.", "The empty d shell of Ba is projected on for the shares, and not for the counts.", "The d shell of Ba is wide enough to take in part of the neighbours' states, so its weight in the filled states can be too high.", "These states are calculated without spin–orbit coupling, which would split Au 5d, Ba 5p and Te 5p.", "The remaining notes are on the crystal's structure and ground state.", "The gap in r²SCAN+rVV10 is typically 20 to 30% too narrow, by our tests.", "With spin–orbit coupling a gap in r²SCAN+rVV10 is usually too narrow, so it needn't be nearer the real one than the gap without."], "structure": {"cell": {"a": 7.32, "b": 7.456, "c": 8.05, "alpha": 118.72, "beta": 86.32, "gamma": 117.21}, "sites": [["Ba", "1a", 0, 0, 0], ["Au", "2i", 0.2185, 0.8726, 0.5174], ["Te", "2i", 0.3414, 0.668, 0.0339], ["S", "2i", 0.0911, 0.7912, 0.2236], ["S", "2i", 0.3607, 0.9295, 0.793], ["S", "2i", 0.3901, 0.5145, 0.2116]], "relaxed_in": "r²SCAN+rVV10", "starting_structure": "a calculated one from the Alexandria database"}, "values": {"filled_shells": {"Ba 5p": {"electrons_per_atom": 6.0, "centre_eV": -12.2, "lower_mark_eV": -13.1, "upper_mark_eV": -11.6}, "Au 5d": {"electrons_per_atom": 9.6, "centre_eV": -2.55, "lower_mark_eV": -4.5, "upper_mark_eV": -1.0}, "Te 5s": {"electrons_per_atom": 1.8, "centre_eV": -11.53, "lower_mark_eV": -14.9, "upper_mark_eV": -4.3}, "Te 5p": {"electrons_per_atom": 3.1, "centre_eV": null, "lower_mark_eV": null, "upper_mark_eV": -1.9}, "S 3p": {"electrons_per_atom": 4.7, "centre_eV": -2.34, "lower_mark_eV": -5.5, "upper_mark_eV": -0.4}}, "shares_within_0.3_eV_of_the_valence_band_top_percent": {"S 3p": 69, "Au 5d": 17, "Te 5s": 4, "Te 5p": 3, "Ba 5d": 2, "the rest": 5}, "shares_within_0.3_eV_of_the_conduction_band_bottom_percent": {"Te 5p": 38, "S 3p": 35, "Ba 5d": 6, "Te 5s": 3, "Au 5d": 2, "the rest": 15}, "shares_of_the_highest_filled_state_percent": {"S 3p": 70, "Au 5d": 18, "Te 5s": 5, "Te 5p": 4, "the rest": 3}, "shares_of_the_lowest_empty_state_percent": {"Te 5p": 43, "S 3p": 33, "Ba 5d": 5, "Au 5d": 4, "the rest": 15}}, "ground_state": {"method": "r²SCAN+rVV10", "program": "our DFT code", "energy_above_hull_meV_per_atom": 141, "magnetic_order": "none"}, "notes_on_the_results": {"notes": ["Part of Te 5p lies far down, among the s bands, which pull its lower mark down to −11.6 eV, and can pull its centre too, which comes out at −4.83 eV, so neither is given as a value.", "The highest energy at which Ba 5p holds most of the states is −11.54 eV, and the next band begins 1.00 eV above that."]}, "run_times": {"this_property": ["Our DFT code, r²SCAN+rVV10 single point with density of states, 2 runs (11 atoms, 4×4×4 k-mesh, 648-point k-mesh for the density of states): 47 to 60 s each on 16 vCPUs (AMD EPYC).", "Of these, the runs added for the analysis of the shells (methods run: r²SCAN+rVV10) used 16 vCPU-minutes.", "Of these, the runs added for the analysis of the band edges (methods run: r²SCAN+rVV10) used 13 vCPU-minutes.", "A calculation may also rest on runs that weren't added for it."]}}